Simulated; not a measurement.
{"formula": "YScIn2O6", "space_group": "R3", "property": "refractive index and optical absorption", "method": {"name": "r²SCAN by independent particles, moved to HSE06's gap, without excitons, local fields, phonons or spin–orbit coupling", "program": "dft", "known_error": "In our tests on 54 crystals with direct gaps over 1.2 eV, it missed the refractive index measured below the gap by 3% on average, while Abbe numbers were about a quarter too high, and absorption near the edge was often only half the measured."}, "notes": ["The remaining notes are on the crystal's structure and ground state.", "The gap in r²SCAN is typically 20 to 30% too narrow, by our tests."], "values": {"refractive_index_at_long_wavelengths": 1.98, "electronic_permittivity": 3.93, "refractive_index_at_589_nm": 2.02, "refractive_index_at_589_nm_by_polarisation": {"across c": 2.04, "along c": 1.99}, "birefringence_at_long_wavelengths": 0.047, "birefringence_at_589_nm": 0.05, "abbe_number": 34, "onset_of_direct_absorption_at_1_per_μm_eV": 4.5, "onset_above_band_gap_eV": 0.18, "onset_of_direct_absorption_at_10_per_μm_eV": 5.12, "direct_absorption_at_589_nm_per_μm": 0, "efficiency_of_an_ideal_solar_cell_0.5_μm_thick_by_direct_absorption_percent": 0.0}, "structure": {"cell": {"a": 5.528, "c": 14.673}, "sites": [["Y", "3a", 0, 0, 0], ["Sc", "3a", 0, 0, 0.493], ["In", "3a", 0, 0, 0.281], ["In", "3a", 0, 0, 0.7845], ["O", "9b", 0.0136, 0.7191, 0.391], ["O", "9b", 0.0309, 0.3575, 0.5541]], "relaxed_in": "r²SCAN", "starting_structure": "a calculated one from the Alexandria database"}, "ground_state": {"method": "r²SCAN", "program": "dft", "energy_above_hull_meV_per_atom": 58, "magnetic_order": "none"}, "notes_on_the_results": {"notes": ["Every transition is moved up by 0.90 eV, which makes the least direct gap 4.33 eV, as in HSE06. That is also its band gap, to within 0.02 eV.", "The transition across r²SCAN's least direct gap, at Γ, is allowed: its Kane energy 2|p|²/m is 1.03 eV, as a mean over polarisations (1.5 across c and 0.00 along c). That is summed over the 2 transitions within about 0.03 eV of the lowest.", "Some polarisation reaches 1 per μm at 4.41 eV, and at 4.57 eV all of them do, a spread of 0.17 eV. By axis, it is first reached at 4.41 eV across c and 4.57 eV along c.", "Up to 11 eV, the mean ε₂, smoothed by 0.1 eV, has peaks of 5.1 at 8.4 eV, 4.7 at 9.4 eV and 4.7 at 10.3 eV.", "The onsets share the error of HSE06's gap. In our tests on crystals other than halides to which it gave 4 to 6 eV, HSE06 missed 14 measured band gaps by 0.4 eV on average, nearly always too narrow, and 28 edges of absorption by as much, either way."]}, "run_times": {"this_property": ["HSE06 single point with band energies (10 atoms, 50 k-points, bands at 3 k-points): 15 s on 16 vCPUs (AMD EPYC).", "r²SCAN single point with independent-particle optics (10 atoms, 5×5×5 k-mesh, 82 bands, k·p interpolation between the k-points): 22 s on 4 vCPUs (AMD EPYC).", "r²SCAN single point with independent-particle optics (10 atoms, 5×5×5 k-mesh, 1 k-point for the optics, 26 empty bands): 11 s on 4 vCPUs (AMD EPYC).", "Together these used 6.2 vCPU-minutes."]}}